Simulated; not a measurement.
{"material": "amorphous B₀.₈Zn₀.₂O₁.₄ on GaN", "family": "amorphous insulators on GaN and silicon carbide", "design": {"channel": "GaN", "host": "B", "guest": "Zn", "share": 0.2, "nitrogen": 0}, "what": "one cell of amorphous B₀.₈Zn₀.₂O₁.₄", "formula": "Zn11B44O77", "method": "Quenched from the melt with the learned potential PET-MAD, which also gave the vibrations, and relaxed with its cell in r²SCAN (our DFT code). The gap with vibrations is from one snapshot, so its difference from the gap at rest is noisy. A gap is at Γ. It passes over one filled level for every 20 anions, and up to as many empty ones that are spread over fewer than ten atoms. The optical permittivity is from r²SCAN in VASP.", "check_against_measurements": {"summary": "Barriers for holes were compared with 18 photoemission values from three groups, mostly of simple oxides on GaN. A change of insulator within one group's values was 0.63 eV off, against 1.03 eV for predicting no change, but among the metal oxides alone it was hardly better than predicting no change. Barriers for electrons failed the same check (1.6 eV off, no better than no change), and oxynitrides, the interface's own dipole and the other properties are unchecked.", "properties": {"barrier for holes": {"bar": "missed, with an error in a change of 0.63 eV, where 0.5 was allowed and predicting no change gives 1.03", "least_change_taken_as_resolved": "0.65 eV"}}, "failed": {"barrier for electrons": "an error in a change of 1.63 eV, against a bar of 0.50 and 1.60 for predicting no change"}}, "known_limit": "Against 12 measured cases on GaN and SiC, ten of this method's conduction edges were within about 0.8 eV, as often high as low. MgO's was about 3 eV too low, and that of an oxide of Al and Ti 1.5 eV too high. So a change in the barrier for electrons between insulators was no better than predicting none.", "caveats": ["By our own rule, a cell is partly crystallised if its cations' strongest Bragg peak is over half a perfect crystal's. Glassy ones have 0.15 to 0.4 of it, and some lie between.", "The hybrid's gaps of these glasses can miss those of real films by about 2 eV either way. Silica's is 9.9 eV against a measured 8.9 (Afanas'ev and Stesmans, 2000), and MgO's barriers on GaN are 2.3 eV for holes and 0.1 for electrons, against a measured 1.2 and 2.8 (Supardan and colleagues, 2019)."], "quench_ps": 14.4, "partly_crystallised": false, "density_g_cm3": 2.131, "optical_permittivity_zz": 2.109, "gap_ev": {"r2scan": 4.625, "hse06": 5.814, "dielectric_dependent_pbe0": 8.855, "dielectric_dependent_pbe0_with_vibrations": 8.472}, "cations": {"B": {"anions_around": 3.045, "median_bond_angstrom": 1.372}, "Zn": {"anions_around": 3.636, "median_bond_angstrom": 1.963}}, "largest_force_left_ev_angstrom": 0.038, "structure_from_learned_potential": {"lattice_angstrom": [[12.452, 0.0, 0.0], [0.0, 12.452, 0.0], [0.0, 0.0, 12.452]], "sites_fractional": [["O", 0.5512, 0.9346, 0.1047], ["B", 0.0632, 0.832, 0.4368], ["B", 0.5104, 0.6547, 0.4739], ["Zn", 0.1657, 0.7782, 0.1203], ["O", 0.6041, 0.5925, 0.2663], ["O", 0.0305, 0.2915, 0.3522], ["O", 0.0725, 0.6887, 0.1897], ["O", 0.1541, 0.2134, 0.2322], ["B", 0.1509, 0.1422, 0.7966], ["O", 0.5066, 0.6343, 0.0268], ["B", 0.971, 0.5838, 0.5095], ["O", 0.2183, 0.0983, 0.0801], ["O", 0.5876, 0.732, 0.487], ["Zn", 0.8238, 0.8978, 0.8819], ["O", 0.3217, 0.3583, 0.5606], ["O", 0.1292, 0.573, 0.6749], ["O", 0.0891, 0.3884, 0.6677], ["Zn", 0.8444, 0.0933, 0.7251], ["B", 0.9353, 0.2778, 0.4142], ["O", 0.7447, 0.29, 0.0799], ["O", 0.0937, 0.938, 0.4442], ["O", 0.5568, 0.1158, 0.0397], ["Zn", 0.7986, 0.1673, 0.1447], ["O", 0.9312, 0.2499, 0.5155], ["O", 0.6863, 0.4181, 0.9551], ["B", 0.4676, 0.1015, 0.9832], ["O", 0.9293, 0.9754, 0.8048], ["O", 0.7402, 0.8682, 0.7429], ["B", 0.1511, 0.6464, 0.4535], ["B", 0.6992, 0.5991, 0.2118], ["B", 0.1826, 0.1491, 0.1569], ["B", 0.6462, 0.4977, 0.8946], ["O", 0.2047, 0.9927, 0.2979], ["O", 0.2092, 0.8658, 0.9956], ["B", 0.3536, 0.932, 0.4913], ["O", 0.7551, 0.507, 0.2018], ["B", 0.0306, 0.6011, 0.1412], ["B", 0.6424, 0.7741, 0.5703], ["O", 0.2541, 0.6872, 0.9907], ["B", 0.0879, 0.2066, 0.3243], ["O", 0.0848, 0.2113, 0.8672], ["O", 0.6476, 0.8847, 0.5776], ["B", 0.8096, 0.5999, 0.8255], ["B", 0.3419, 0.2071, 0.8588], ["B", 0.7498, 0.7576, 0.7262], ["O", 0.3334, 0.3034, 0.8062], ["O", 0.254, 0.61, 0.4441], ["Zn", 0.3389, 0.5164, 0.5503], ["O", 0.1146, 0.0263, 0.8125], ["B", 0.7753, 0.7729, 0.2338], ["O", 0.7803, 0.8774, 0.2068], ["O", 0.4227, 0.0201, 0.6782], ["O", 0.7137, 0.0309, 0.1149], ["B", 0.5982, 0.1477, 0.295], ["O", 0.4795, 0.7239, 0.1913], ["B", 0.4774, 0.7231, 0.0805], ["Zn", 0.3188, 0.717, 0.3538], ["B", 0.2121, 0.5524, 0.7454], ["B", 0.9761, 0.2034, 0.8569], ["B", 0.5697, 0.272, 0.4393], ["O", 0.1409, 0.7578, 0.4592], ["B", 0.4673, 0.9166, 0.0419], ["O", 0.6979, 0.7113, 0.6425], ["O", 0.0846, 0.1142, 0.3825], ["O", 0.4643, 0.6632, 0.366], ["O", 0.926, 0.2127, 0.7582], ["O", 0.7279, 0.039, 0.6569], ["O", 0.9645, 0.5192, 0.5967], ["O", 0.1547, 0.1773, 0.6886], ["B", 0.7422, 0.2646, 0.3599], ["B", 0.4057, 0.2903, 0.551], ["O", 0.5335, 0.5064, 0.8828], ["O", 0.9148, 0.172, 0.9436], ["O", 0.9367, 0.1056, 0.1229], ["O", 0.4337, 0.8121, 0.0286], ["B", 0.2658, 0.9015, 0.3063], ["O", 0.4622, 0.8437, 0.7434], ["O", 0.1901, 0.5732, 0.8525], ["O", 0.4279, 0.1849, 0.9227], ["O", 0.7048, 0.1864, 0.2885], ["O", 0.9357, 0.5605, 0.1881], ["O", 0.4713, 0.5884, 0.5439], ["O", 0.8528, 0.4481, 0.0529], ["O", 0.7808, 0.8765, 0.0171], ["O", 0.8189, 0.7093, 0.7943], ["B", 0.5206, 0.6604, 0.2697], ["O", 0.5584, 0.0781, 0.2265], ["B", 0.1273, 0.0149, 0.3749], ["O", 0.3611, 0.5435, 0.9323], ["B", 0.7582, 0.9269, 0.1084], ["B", 0.7589, 0.3799, 0.03], ["O", 0.7311, 0.6958, 0.1677], ["O", 0.3097, 0.8015, 0.8438], ["O", 0.3499, 0.0405, 0.5017], ["O", 0.3083, 0.5154, 0.711], ["B", 0.8875, 0.7297, 0.4034], ["O", 0.2615, 0.1323, 0.8485], ["O", 0.3322, 0.8826, 0.395], ["O", 0.0138, 0.011, 0.9739], ["O", 0.8886, 0.6475, 0.4771], ["O", 0.8048, 0.7349, 0.334], ["Zn", 0.2357, 0.0114, 0.9482], ["B", 0.0597, 0.4902, 0.647], ["B", 0.5952, 0.0413, 0.1214], ["O", 0.4139, 0.9994, 0.985], ["B", 0.7042, 0.9361, 0.6576], ["O", 0.961, 0.8119, 0.4073], ["B", 0.8526, 0.5044, 0.1487], ["B", 0.421, 0.9104, 0.6678], ["B", 0.414, 0.7728, 0.8134], ["O", 0.673, 0.3093, 0.432], ["O", 0.2623, 0.8153, 0.2416], ["O", 0.0664, 0.5795, 0.4524], ["B", 0.2616, 0.7873, 0.9414], ["B", 0.0195, 0.0028, 0.8624], ["O", 0.4989, 0.3237, 0.5041], ["O", 0.846, 0.2919, 0.349], ["B", 0.2663, 0.5968, 0.9272], ["O", 0.3823, 0.8658, 0.5736], ["Zn", 0.9753, 0.5161, 0.9521], ["Zn", 0.0219, 0.2478, 0.6338], ["Zn", 0.2307, 0.3141, 0.682], ["O", 0.5364, 0.1867, 0.3786], ["B", 0.4706, 0.6009, 0.9233], ["B", 0.3909, 0.086, 0.5947], ["O", 0.402, 0.1926, 0.604], ["O", 0.7033, 0.5731, 0.8411], ["Zn", 0.403, 0.4374, 0.8194], ["B", 0.9562, 0.0974, 0.0189], ["O", 0.0724, 0.5555, 0.0513], ["O", 0.4675, 0.6851, 0.8443], ["O", 0.8946, 0.5378, 0.8349]]}, "structure_after_r2scan": {"lattice_angstrom": [[12.624, 0.174, -0.074], [0.174, 12.214, 0.402], [-0.074, 0.402, 12.279]], "sites_fractional": [["O", 0.5716, 0.929, 0.1076], ["B", 0.019, 0.8276, 0.3979], ["B", 0.4966, 0.6625, 0.5005], ["Zn", 0.1478, 0.8099, 0.1219], ["O", 0.5884, 0.5755, 0.2887], ["O", 0.0378, 0.3124, 0.3363], ["O", 0.0418, 0.7411, 0.1949], ["O", 0.1587, 0.2309, 0.2165], ["B", 0.1665, 0.1377, 0.7852], ["O", 0.5005, 0.6179, 0.0431], ["B", 0.9547, 0.5702, 0.5201], ["O", 0.2385, 0.1091, 0.0804], ["O", 0.5725, 0.7399, 0.5087], ["Zn", 0.8468, 0.8839, 0.8871], ["O", 0.3365, 0.3733, 0.5485], ["O", 0.0981, 0.5593, 0.7145], ["O", 0.1041, 0.3836, 0.643], ["Zn", 0.8603, 0.0844, 0.7316], ["B", 0.9433, 0.2907, 0.3969], ["O", 0.7675, 0.2975, 0.0638], ["O", 0.0239, 0.9374, 0.3711], ["O", 0.5697, 0.118, 0.0374], ["Zn", 0.8151, 0.1646, 0.1299], ["O", 0.9409, 0.2551, 0.4998], ["O", 0.6908, 0.4688, 0.9978], ["B", 0.4801, 0.1042, 0.9837], ["O", 0.9535, 0.9586, 0.8094], ["O", 0.7654, 0.8264, 0.7591], ["B", 0.1297, 0.6581, 0.4501], ["B", 0.6778, 0.5965, 0.2298], ["B", 0.1963, 0.1624, 0.1505], ["B", 0.6446, 0.4812, 0.8977], ["O", 0.1872, 0.0037, 0.2951], ["O", 0.2227, 0.869, 0.9995], ["B", 0.3504, 0.9423, 0.4917], ["O", 0.751, 0.515, 0.222], ["B", 0.9912, 0.6656, 0.139], ["B", 0.638, 0.7665, 0.5899], ["O", 0.2619, 0.6824, 0.0024], ["B", 0.0805, 0.2222, 0.2979], ["O", 0.101, 0.2111, 0.8505], ["O", 0.6577, 0.8756, 0.6011], ["B", 0.8055, 0.5261, 0.8173], ["B", 0.3524, 0.2082, 0.8496], ["B", 0.7541, 0.7146, 0.7401], ["O", 0.3432, 0.3059, 0.7906], ["O", 0.234, 0.6236, 0.4495], ["Zn", 0.3217, 0.5326, 0.5593], ["O", 0.1305, 0.0224, 0.8075], ["B", 0.7445, 0.7673, 0.2441], ["O", 0.7738, 0.8692, 0.2141], ["O", 0.4457, 0.0284, 0.6648], ["O", 0.7305, 0.0294, 0.1028], ["B", 0.6179, 0.1514, 0.2854], ["O", 0.4593, 0.7058, 0.2044], ["B", 0.4746, 0.7096, 0.0924], ["Zn", 0.3118, 0.7238, 0.3568], ["B", 0.1936, 0.5457, 0.7683], ["B", 0.9941, 0.2004, 0.842], ["B", 0.579, 0.2894, 0.4112], ["O", 0.1115, 0.7691, 0.4243], ["B", 0.4854, 0.9125, 0.0487], ["O", 0.6896, 0.6877, 0.6575], ["O", 0.0474, 0.1227, 0.3369], ["O", 0.4551, 0.6627, 0.3884], ["O", 0.9436, 0.2042, 0.7414], ["O", 0.7425, 0.0141, 0.695], ["O", 0.9532, 0.5044, 0.6126], ["O", 0.1723, 0.1721, 0.673], ["B", 0.7529, 0.277, 0.3397], ["B", 0.4213, 0.3082, 0.5274], ["O", 0.5346, 0.498, 0.8893], ["O", 0.9359, 0.1667, 0.9318], ["O", 0.953, 0.0976, 0.1182], ["O", 0.4495, 0.8092, 0.0364], ["B", 0.2503, 0.9112, 0.3093], ["O", 0.4685, 0.8495, 0.7507], ["O", 0.1869, 0.5648, 0.8785], ["O", 0.4362, 0.1896, 0.9199], ["O", 0.7211, 0.1922, 0.2762], ["O", 0.9125, 0.6076, 0.1973], ["O", 0.4515, 0.6033, 0.5776], ["O", 0.862, 0.4661, 0.0816], ["O", 0.8082, 0.8675, 0.0263], ["O", 0.8132, 0.6421, 0.8032], ["B", 0.5057, 0.6471, 0.2907], ["O", 0.5848, 0.0719, 0.2268], ["B", 0.0859, 0.0185, 0.3335], ["O", 0.3653, 0.5381, 0.9353], ["B", 0.7719, 0.9207, 0.1098], ["B", 0.7727, 0.4028, 0.0463], ["O", 0.6901, 0.7004, 0.1785], ["O", 0.319, 0.8022, 0.8516], ["O", 0.3618, 0.0527, 0.4888], ["O", 0.2854, 0.5191, 0.7192], ["B", 0.8517, 0.7065, 0.4087], ["O", 0.2772, 0.1295, 0.8406], ["O", 0.3145, 0.8908, 0.4026], ["O", 0.0379, 0.0037, 0.9759], ["O", 0.8628, 0.6131, 0.4753], ["O", 0.7613, 0.7195, 0.3484], ["Zn", 0.2609, 0.0149, 0.9555], ["B", 0.0534, 0.479, 0.657], ["B", 0.6138, 0.0383, 0.1199], ["O", 0.4292, 0.0009, 0.9913], ["B", 0.7211, 0.9106, 0.6829], ["O", 0.9211, 0.7891, 0.4101], ["B", 0.845, 0.5307, 0.1672], ["B", 0.4298, 0.9178, 0.6677], ["B", 0.4215, 0.7737, 0.8211], ["O", 0.6807, 0.326, 0.4043], ["O", 0.2544, 0.8288, 0.2425], ["O", 0.0526, 0.5867, 0.4733], ["B", 0.2713, 0.7852, 0.9506], ["B", 0.0419, 0.9929, 0.8631], ["O", 0.5049, 0.3456, 0.4672], ["O", 0.8546, 0.306, 0.3298], ["B", 0.2711, 0.593, 0.9398], ["O", 0.3774, 0.8748, 0.5812], ["Zn", 0.959, 0.5447, 0.9554], ["Zn", 0.0371, 0.2437, 0.615], ["Zn", 0.2444, 0.3121, 0.6635], ["O", 0.5513, 0.1983, 0.3592], ["B", 0.4732, 0.5917, 0.935], ["B", 0.4114, 0.0966, 0.5768], ["O", 0.4276, 0.2041, 0.5787], ["O", 0.7041, 0.4864, 0.8054], ["Zn", 0.403, 0.4439, 0.8137], ["B", 0.9762, 0.0904, 0.0141], ["O", 0.0159, 0.6476, 0.0342], ["O", 0.4766, 0.6827, 0.855], ["O", 0.8904, 0.4681, 0.8549]]}, "run_times": ["r²SCAN and HSE06 on the channel's crystal in our DFT code (4 atoms): 11 s on 16 vCPUs (Intel Xeon).", "melt, quench and vibrations of the glass with PET-MAD, 6 runs (132 atoms): 1,327 to 2,971 s each on 4 vCPUs (AMD EPYC, Intel Xeon).", "r²SCAN relaxation of the glass in our DFT code, 6 runs (132 atoms): 280 to 885 s each on 16 vCPUs (Intel Xeon).", "levels of the glass in our DFT code, once with HSE06 and twice with dielectric-dependent PBE0, 6 runs (132 atoms): 388 to 626 s each on 16 vCPUs (Intel Xeon).", "melt and quench of the insulator on the channel with PET-MAD, 10 runs (321 atoms): 849 to 1,729 s each on 16 vCPUs (AMD EPYC, Intel Xeon).", "r²SCAN relaxation of the stack in our DFT code, 10 runs (411 atoms): 554 to 1,565 s each on 16 vCPUs (Intel Xeon)."]}